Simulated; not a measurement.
{"formula": "CsZr2(AsO4)3", "space_group": "R-3c", "property": "orbital make-up of the electronic states", "method": {"name": "r²SCAN, with Löwdin's projections of the states", "program": "our DFT code", "known_error": "In our tests on 61 crystals, our DFT code and VASP agreed within 0.05 eV on a centre and 1 point on a share nine times in ten, but another choice of orbitals often changes a share by 10 to 60% of itself, and typically moves a centre by 0.1 eV, or by 0.3 for an early metal's d and 0.7 for a metal's p."}, "notes": ["Our DFT code projects the states on free atoms' orbitals, made orthogonal by Löwdin's method, and our own script averages over energy, so counts and shares are approximate.", "A shell's centre is the mean energy of the middle 80% of its filled states, over all its element's atoms, and its marks are the means around their 10% and 90% points. Its count includes its share of the bonds, so a formally empty shell has one too.", "What a shell has below the lowest energy that is counted, as in the 2s bands of N, O and F, is left out, so its count can be short.", "Energies are from the valence-band top, and states are counted down to −12 eV, or −17 for Cs 5p and As 4s. A shell may have gaps between its marks, so its centre is a mean and needn't be a level. Weight in a distant band can pull a mark far out, and the centre too.", "The shares of the highest filled and the lowest empty state are means over any states that are degenerate with them. Those within 0.3 eV can differ, since a flatter band nearby can outweigh that state.", "The rest of the states lies in shells that aren't named, such as most elements' outer s, or in no orbital, as between the atoms. Most metals' empty p shells aren't projected on, so their neighbours' counts and shares take in part of that weight.", "The empty d shell of Cs isn't projected on, so the other atoms' shares take in part of that weight.", "These states are calculated without spin–orbit coupling, which would split Cs 5p.", "The remaining notes are on the crystal's structure and ground state.", "The gap in r²SCAN is typically 20 to 30% too narrow, by our tests."], "values": {"filled_shells": {"Cs 5p": {"electrons_per_atom": 6.0, "centre_eV": -5.48, "lower_mark_eV": -5.7, "upper_mark_eV": -4.2}, "Zr 4d": {"electrons_per_atom": 1.7, "centre_eV": -3.14, "lower_mark_eV": -6.5, "upper_mark_eV": -1.2}, "As 4s": {"electrons_per_atom": 0.5, "centre_eV": -8.08, "lower_mark_eV": -8.4, "upper_mark_eV": -7.6}, "As 4p": {"electrons_per_atom": 1.1, "centre_eV": -4.41, "lower_mark_eV": -5.3, "upper_mark_eV": -2.3}, "O 2p": {"electrons_per_atom": 5.0, "centre_eV": -1.96, "lower_mark_eV": -5.4, "upper_mark_eV": -0.3}}, "shares_within_0.3_eV_of_the_valence_band_top_percent": {"O 2p": 98, "the rest": 1}, "shares_within_0.3_eV_of_the_conduction_band_bottom_percent": {"Zr 4d": 61, "O 2p": 14, "As 4s": 10, "As 4p": 5, "the rest": 11}, "shares_of_the_highest_filled_state_percent": {"O 2p": 99, "the rest": 1}, "shares_of_the_lowest_empty_state_percent": {"Zr 4d": 65, "O 2p": 12, "As 4s": 9, "As 4p": 6, "the rest": 8}}, "structure": {"cell": {"a": 8.919, "c": 25.865}, "sites": [["Cs", "6b", 0, 0, 0], ["Zr", "12c", 0, 0, 0.1513], ["As", "18e", 0.2765, 0, 0.25], ["O", "36f", 0.0314, 0.1998, 0.8966], ["O", "36f", 0.0738, 0.2135, 0.1997]], "relaxed_in": "r²SCAN", "starting_structure": "a calculated one from the Materials Cloud three-dimensional crystals database, as copied in the data set Massive Atomic Diversity"}, "ground_state": {"method": "r²SCAN", "program": "our DFT code", "energy_above_hull_meV_per_atom": 0, "magnetic_order": "none"}, "notes_on_the_results": {"notes": ["The highest energy at which Cs 5p holds most of the states is −5.43 eV, and the next band begins 0.15 eV above that."]}, "run_times": {"this_property": ["Our DFT code, r²SCAN single point with density of states (36 atoms, 4×4×4 k-mesh, 8×8×8 k-mesh for the density of states): 51 s on 16 vCPUs (AMD EPYC)."]}}